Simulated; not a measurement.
{"formula": "Sm2Ti2O5S2", "space_group": "I4/mmm", "property": "the gap and the moments in a hybrid functional", "method": {"name": "a hybrid functional, starting from the crystal as relaxed in r²SCAN", "program": "dft", "settings": {"hybrid": "PBE0"}, "run_in": "PBE0", "as_run": ["The DFT code calculated the crystal as relaxed in r²SCAN, with no atom moved, in PBE0, which has 25% exact exchange at every range, with the rest of exchange and correlation from PBE."], "in_general": "Bands and any moments are made self-consistent in the hybrid from the ground state's magnetic order, with atoms held and without spin–orbit coupling. The less a crystal screens, the more exact exchange it needs. In our tests against 125 nonmagnetic solids' measured gaps, HSE06 was mostly nearer where PBE0 gave under 5 eV, which averaged 0.5 too wide. PBE0 was nearer above. Beyond 6.5 eV both fell short. The DFT code gives the levels and the moments, and our own scripts find the band edges among them.", "caveats": ["The 4f electrons of Sm are held in the core, so these bands lack their levels, some of which may really lie inside a gap.", "Our PAW files hold the 4f electrons of Sm in the core, as those of a trivalent ion, so its 4f moments and levels are left out unless a method treats that shell by name."]}, "notes": ["The DFT code calculated the crystal as relaxed in r²SCAN, with no atom moved, in PBE0, which has 25% exact exchange at every range, with the rest of exchange and correlation from PBE.", "The 4f electrons of Sm are held in the core, so these bands lack their levels, some of which may really lie inside a gap."], "structure": {"cell": {"a": 3.816, "c": 23.136}, "sites": [["Sm", "4e", 0, 0, 0.3344], ["Ti", "4e", 0, 0, 0.0776], ["O", "2a", 0, 0, 0], ["O", "8g", 0, 0.5, 0.0972], ["S", "4e", 0, 0, 0.2038]], "relaxed_in": "r²SCAN", "starting_structure": "a measured one from the Crystallography Open Database"}, "values": {"band_gap_by_PBE0_in_eV": 2.68}, "notes_on_the_results": {"notes": ["Band gap (PBE0): 2.68 eV, direct, at Γ. The valence bands are as high at the zone-boundary point k = (0, 0, 1), to within 0.01 eV. r²SCAN's own gap is 1.15 eV, and direct. Here k is in the reciprocal axes of the conventional cell."]}, "run_times": {"this_calculation": ["PBE0 single point with band energies (11 atoms, 147 k-points, bands at 1 k-point): 76 s on 16 vCPUs (Intel Xeon)."]}}